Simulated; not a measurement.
{"formula": "C4N5S3", "space_group": "P-1", "property": "Bader charges", "method": {"name": "r²SCAN+rVV10, with Bader's analysis of the density", "program": "our DFT code", "known_error": "In our tests on over 100 crystals, our DFT code's and VASP's mean charges of an element differed by 0.01 e in the median, and by about 0.3 e at most, in perchlorates, where our DFT code's match a calculation with all the electrons."}, "notes": ["Sites are numbered by element in the order of the structure's list, and are given only where an element's atoms differ by 0.05 e or more.", "A Bader charge is not an oxidation state: in a salt it's usually smaller, and in an alloy it also counts how the atoms share the space.", "Our own script averages the atoms' charges, and gives any maximum of the density on a bond between two like atoms of a non-metal or metalloid to those atoms.", "The remaining notes are on the crystal's structure and ground state.", "A real form can lie above another if it is made at high pressure or temperature. DFT can also misrank two forms, as r²SCAN puts rutile above anatase, and hcp Co above bcc.", "r²SCAN+rVV10 can choose the wrong magnetic order, or give one to a crystal that really has none."], "caution": "The crystal's structure or ground state is in some doubt; see the notes after the results.", "structure": {"cell": {"a": 4.275, "b": 8.328, "c": 9.695, "alpha": 70.96, "beta": 88.53, "gamma": 86.51}, "sites": [["C", "2i", 0.0502, 0.0139, 0.2849], ["C", "2i", 0.0765, 0.8607, 0.8461], ["C", "2i", 0.1928, 0.3384, 0.199], ["C", "2i", 0.3138, 0.2138, 0.3311], ["N", "2i", 0.0021, 0.6963, 0.8898], ["N", "2i", 0.0479, 0.1418, 0.6925], ["N", "2i", 0.2473, 0.0522, 0.3745], ["N", "2i", 0.2713, 0.9246, 0.9179], ["N", "2i", 0.4595, 0.504, 0.6828], ["S", "2i", 0.2802, 0.1266, 0.826], ["S", "2i", 0.3289, 0.5378, 0.1708], ["S", "2i", 0.4479, 0.7001, 0.5731]], "relaxed_in": "r²SCAN+rVV10", "starting_structure": "a measured one from the Crystallography Open Database"}, "values": {"mean_charges_e": {"C": 0.79, "N": -1.3, "S": 1.12}, "charges_of_unlike_sites_e": {"C1": 1.13, "C2": 1.11, "C3": 0.46, "C4": 0.46, "N1": -1.25, "N2": -1.34, "N3": -1.24, "N4": -1.34, "N5": -1.35, "S1": 1.45, "S2": 0.95, "S3": 0.95}, "mean_basin_volumes_Å3": {"C": 6.9, "N": 15.1, "S": 19.4}}, "ground_state": {"method": "r²SCAN+rVV10", "program": "our DFT code", "energy_above_hull_meV_per_atom": 361, "magnetic_order": "antiferromagnetic"}, "notes_on_the_results": {"notes": ["The remaining notes are on the crystal's structure and ground state.", "Another structure of this formula, in space group P2_1/c, made of separate C₄N₅S₃ molecules whose atoms are bonded differently, lies 63 meV per atom below the crystal.", "Where a spin is spread over several atoms, as here, the gap in r²SCAN+rVV10 was typically about half of HSE06's in our tests."]}, "run_times": {"this_property": ["Our DFT code, r²SCAN+rVV10 single point with Bader charges (48 atoms, 80 k-points, spin-polarised): 97 s on 16 vCPUs (AMD EPYC)."]}}